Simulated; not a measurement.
{"formula": "MgCdSe2", "space_group": "Cm", "property": "Seebeck coefficient against doping and temperature", "of": {"carriers": "electrons"}, "method": {"name": "Boltzmann equation at a constant relaxation time, on r²SCAN's bands with spin–orbit coupling and without rVV10", "program": "The DFT code and BoltzTraP2 26.3.1", "known_error": "In our only tests with gaps over 1 eV in r²SCAN, on three oxides and TiCoSb, whose gaps reach 2.2 eV, it fell short of all 14 measured coefficients, typically by a third."}, "notes": ["BoltzTraP2 interpolated the bands from 175 k-points that symmetry leaves distinct, and misses further points near the edges by about 1 meV.", "Each mass is that of one parabolic band with as many electrons and the same conductivity or Seebeck coefficient.", "The values without an axis are for grains of all orientations side by side. In so low a symmetry the axes are the conductivity's principal ones, which are found anew at each doping and temperature.", "While one sign of carrier conducts, the coefficient depends on how the relaxation time changes with energy, and not on its length. The second set of values has scattering in proportion to the density of states, which in doped crystals missed measurements by more, nearly always falling short, and sometimes had the wrong sign.", "The highest power factor is sought among the dopings of 10¹⁷ to 10²¹ per cm³ that give the coefficient the carriers' own sign, and leave the Fermi level within 0.5 eV of the gap.", "Doping only moves the Fermi level in the static crystal's bands, which is crude at 10²¹ per cm³. Phonon drag and polarons are left out, and whether the crystal can be so doped or so heated isn't calculated.", "The remaining notes are on the crystal's structure and ground state.", "The gap in r²SCAN+rVV10 is typically 20 to 30% too narrow, by our tests."], "caution": "Some of these results are doubtful; see the notes after them.", "values": {"net_doping_per_cm3": [1e+18, 1e+19, 1e+20, 1e+21], "seebeck_coefficient_microvolt_per_K": {"300 K": [-270, -104, -27, null], "600 K": [-360, -175, -54, null], "900 K": [-415, -225, -80, null]}, "seebeck_coefficient_with_scattering_by_density_of_states_microvolt_per_K": {"300 K": [-220, -69, -10, null], "600 K": [-306, -128, -22, null], "900 K": [-358, -170, -36, null]}, "seebeck_coefficient_by_axis_microvolt_per_K": {"best conducting": {"300 K": [-270, -104, -27, null], "600 K": [-360, -175, -54, null], "900 K": [-415, -224, -80, null]}, "second": {"300 K": [-270, -104, -27, null], "600 K": [-360, -175, -54, null], "900 K": [-415, -225, -80, null]}, "third": {"300 K": [-270, -104, -27, null], "600 K": [-360, -175, -54, null], "900 K": [-415, -225, -80, null]}}, "conductivity_over_relaxation_time_1e18_per_ohm_m_s": {"300 K": [0.16, 1.5, 12, null], "600 K": [0.15, 1.4, 12, null], "900 K": [0.14, 1.4, 11, null]}, "conductivity_over_relaxation_time_by_axis_1e18_per_ohm_m_s": {"best conducting": {"300 K": [0.17, 1.6, 12, null], "600 K": [0.16, 1.5, 12, null], "900 K": [0.15, 1.4, 12, null]}, "second": {"300 K": [0.16, 1.5, 12, null], "600 K": [0.15, 1.4, 11, null], "900 K": [0.14, 1.3, 11, null]}, "third": {"300 K": [0.15, 1.4, 11, null], "600 K": [0.14, 1.3, 11, null], "900 K": [0.13, 1.3, 11, null]}}, "fermi_level_above_the_conduction_band_bottom_eV": {"300 K": [-0.01, 0.09, 0.38, null], "600 K": [-0.08, 0.06, 0.38, null], "900 K": [-0.18, 0.02, 0.36, null]}, "conductivity_mass_in_electron_masses": {"300 K": [0.18, 0.19, 0.24, null], "600 K": [0.19, 0.2, 0.24, null], "900 K": [0.2, 0.21, 0.25, null]}, "seebeck_mass_in_electron_masses": {"300 K": [0.17, 0.18, 0.2, null], "600 K": [0.18, 0.18, 0.2, null], "900 K": [0.18, 0.18, 0.2, null]}, "highest_power_factor_over_relaxation_time_1e10_W_per_m_K2_s": {"300 K": 1.7, "600 K": 4.6, "900 K": 8.2}, "doping_at_that_power_factor_per_cm3": {"300 K": 6e+18, "600 K": 2e+19, "900 K": 3e+19}, "seebeck_coefficient_at_that_power_factor_microvolt_per_K": {"300 K": -132, "600 K": -136, "900 K": -137}, "gap_of_these_bands_eV": 2.0}, "structure": {"cell": {"a": 15.682, "b": 4.265, "c": 7.363, "beta": 117.87}, "sites": [["Mg", "2a", 0, 0, 0], ["Mg", "2a", 0.2528, 0, 0.5879], ["Cd", "2a", 0.5027, 0, 0.5003], ["Cd", "2a", 0.7496, 0, 0.081], ["Se", "2a", 0.0674, 0, 0.392], ["Se", "2a", 0.3123, 0, 0.3175], ["Se", "2a", 0.5588, 0, 0.899], ["Se", "2a", 0.814, 0, 0.8071]], "relaxed_in": "r²SCAN+rVV10", "starting_structure": "a calculated one from the Alexandria database"}, "ground_state": {"method": "r²SCAN+rVV10", "program": "dft", "energy_above_hull_meV_per_atom": 12, "magnetic_order": "none"}, "notes_on_the_results": {"notes": ["The bands have a gap of 2.00 eV, against a gap of 2.11 eV without spin–orbit coupling.", "Within 0.3 eV of their bottom, the conduction bands have minima at Γ (one valley).", "A null Seebeck coefficient at one doping is where the Fermi level would lie over 0.5 eV beyond the gap, which wasn't calculated."]}, "run_times": {"this_property": ["r²SCAN single point, 2 runs (8 atoms): 11 s (48 k-points) and 26 s (200 k-points) on 4 vCPUs (AMD EPYC).", "r²SCAN single point with band energies, 2 runs (8 atoms, 48 k-points): 12 s (bands at 5 k-points) and 23 s (bands at 91 k-points) on 4 vCPUs (AMD EPYC).", "r²SCAN+SOC single point with band energies, 4 runs (8 atoms, 48 k-points): from 13 s (bands at 48 k-points) to 61 s (bands at 88 k-points) on 16 vCPUs, summing to 2.2 min.", "BoltzTraP2, band interpolation and Boltzmann transport (8 atoms, 16 bands, 175 irreducible k-points): 26 s on 4 vCPUs (AMD EPYC).", "BoltzTraP2, band interpolation and search for valleys (8 atoms, 16 bands, 175 irreducible k-points): 17 s on 4 vCPUs (AMD EPYC).", "Together these used 42 vCPU-minutes."]}}